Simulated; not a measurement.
{"property": "formation energy and charge levels of a defect in a 2D semiconductor or insulator", "host": "monolayer SnS₂ (1T)", "formula": "SnS2", "defect": "an adatom of C", "symbol": "C_ad", "series": ["Adatoms on monolayer SnS₂, with what is put in changing", "Monolayers with C as an adatom, with the host changing"], "method": "Plane-wave PAW DFT in our DFT code, on a free-standing monolayer that repeats only in its plane, with no symmetry and no vibrations. r²SCAN+rVV10 made 123 rough relaxations in a cell of 36 sites at one k-point, from different sites, remade bonds, random moves and net spins, and from the lowest neutral shapes among 120 relaxations in the learned potential PET-MAD and in another. r²SCAN+rVV10 relaxed the lowest few at each charge in the main cell of 108 sites at Γ, and HSE06, which has no dispersion here, relaxed the lowest few of those, and each charge's shape at the next. r²SCAN+rVV10 also tried HSE06's lowest. rev-vdW-DF2 relaxed only r²SCAN+rVV10's lowest, or failing that HSE06's. Each of these three functionals has its own lattice, which is held. Forces were brought under 0.025 eV/Å. The charges from −2 to +2 were tried. The screened hybrid is a single point on HSE06's structure. It is r²SCAN with a share of exact exchange that follows the sheet's calculated screening, from 13% at short range to 100% at long range. Spin–orbit coupling is only in the values that name it, which are single points with any moment along the normal. Each listed charge's lowest state in the main cell was tested by our DFT code's search for lower electronic states. A charged cell is corrected to a lone defect by our own form of the dielectric-slab correction (after Komsa and others, Phys. Rev. X 4, 031044), with r²SCAN+rVV10's static polarisabilities and the far atoms' potentials.", "lab_check_and_known_error": "This kind missed its lab check for levels, sites and ionisation energies, and passed it for the type of doping. The levels were measured by tunnelling in Mo and W dichalcogenides on substrates, while these sheets are free, and are themselves uncertain by 0.1 to 0.35 eV. With spin–orbit shifts added, HSE06's one-electron levels missed 21 measured depths by 0.30 eV on average (14% of the gap, against a mark of 10%), mostly by being shallower, and ordered 87% of clearly different pairs rightly. Its charge transition levels missed 12 by 0.29 eV (15%), the screened hybrid's by 0.27 (14%), and both ordered only 55% rightly. HSE06 had the measured type of doping in 24 of 26 cases, and the site, shape or spin in 10 of 14, some of them measured on thicker crystals, and two hosts' ionisation energies missed by 3% on average. Before doubtful measurements were set aside those were 25 of 29, 10 of 15 and, for three hosts, 6%. No formation energy was checked against a measurement. In r²SCAN+rVV10, and mostly in Mo and W dichalcogenides, a cell about twice as large moved formation energies and levels by 0.02 eV on average (under 1% of the mean energy or gap), though a shallow carrier's can move by 0.2. In that functional VASP repeated 49 formation energies to 0.02 eV on average (0.7% of their mean size), and 99 levels to under 0.01 eV (0.3% of the gap). In 59 cases from across this kind, a search with three times the starts found an HSE06 state that was over 0.1 eV lower (4% of a typical gap) at 10 of 195 charges, by up to 0.85 eV, though at none in a Mo or W dichalcogenide.", "definitions": "A defect counts as named while its guests stay near their sites and no other atom leaves its own by most of a bond. Other defects of the same atoms, such as swaps, weren't searched in full. Charge transition levels are thermodynamic, between the lowest shapes and spins found at each charge, and include the weakly screened energy of charging a sheet in vacuum. Of the band gaps, only the screened hybrid's and G₀W₀'s have that energy too, so a level just beyond another method's edge (a negative depth) can be inside a free sheet's gap. The screened hybrid's depths can be a few tenths of an eV too large, as its gap is mostly wider than G₀W₀'s and lacks spin–orbit coupling. A substrate or a dielectric would narrow the gap, and make donors and acceptors shallower. A carrier spreads over the cell if its mean weight on the outer half of the atoms is over 60% of that on all. A charge that is only such a carrier isn't counted, and a method that doesn't hold a charge has no value for its levels. A defect that is positive at mid-gap acts as a donor, and one that is negative as an acceptor, while a neutral one may still be a deep trap. There two charges are given where a level lies within 0.1 eV, and a neutral defect's spread carrier counts as given up. The screening length is 2π times the in-plane polarisability. One-electron levels are Kohn–Sham eigenvalues above that method's valence band, aligned by the far atoms with no charge correction. They're among the ten bands on either side of the last filled one, less those that spread over the cell. Without spin or spin–orbit coupling each holds two electrons. HSE06's solid reservoirs have r²SCAN+rVV10's cells, which are scaled to its own minimum unless they hold layers, chains or molecules. In a limit that is rich in one of the host's elements, the monolayer sets the other's, and no further compound is considered. A method in which the monolayer is unstable against its elements has no such limits. Heights count from the bent sheet, and nearest atoms are in Å from the defect's middle, with z along the normal. Moments are Hirshfeld's. A small v is a vacancy.", "notes": ["In HSE06 and r²SCAN+rVV10 neutral C_ad is metastable, since the same atoms are lower as another defect, which is described at the end. No barrier between them was calculated, and no other neutral value is of that form.", "At the charge +1 the atoms ended as another defect than HSE06's, or didn't settle, in rev-vdW-DF2, so those values are left out.", "The charge +3 wasn't tried, and may be stable too."], "host_values": {"lattice_constants_Å": {"HSE06": [3.66], "r²SCAN+rVV10": [3.655], "rev-vdW-DF2": [3.683]}, "bonds_in_HSE06_Å": {"Sn–S": [2.56]}, "band_gap_eV": {"HSE06": 2.52, "screened hybrid": 3.58, "r²SCAN+rVV10": 1.95, "rev-vdW-DF2": 1.48, "r²SCAN+rVV10 with spin–orbit coupling": 1.96, "G₀W₀ from r²SCAN, on HSE06's structure": 3.38}, "valence_band_from_the_vacuum_eV": {"HSE06": -7.44, "screened hybrid": -8.03, "r²SCAN+rVV10": -7.11, "rev-vdW-DF2": -6.95, "r²SCAN+rVV10 with spin–orbit coupling": -7.11}, "static_screening_length_in_r²SCAN+rVV10_Å": 46.2, "carriers_trapped_by_the_perfect_sheet": {"about": "In the same cells and methods, the sheet with no defect was searched for a pair of holes or of electrons that traps itself, from joined atoms and broken bonds, and in HSE06 for a single carrier, from a few distortions. A positive depth means that they are lower trapped than in the band, and a negative one that the state is metastable. No barrier to trapping was calculated, and none of this was checked against a measurement.", "states": [{"carriers": "two holes", "structure_in_HSE06": "Of the host's atoms, these have drawn together: S–S from 3.66 to 2.11 Å. Of the host's atoms, these have drawn apart: S–Sn from 2.56 to 3.73 Å and S–Sn from 2.56 to 3.74 Å. The sheet bends by 0.2 Å across the cell.", "transition": "(+2/0)", "above_the_valence_band_eV": {"HSE06": 0.08, "screened hybrid": 0.51, "r²SCAN+rVV10": -0.37}}]}, "formation_energy_eV_per_formula_unit": {"HSE06": -1.36, "r²SCAN+rVV10": -1.38, "rev-vdW-DF2": -1.11}}, "formation_energy_when_neutral_eV": {"caution": "Some of these results are doubtful; see the notes after them.", "from graphite": {"HSE06": 4.57, "r²SCAN+rVV10": 4.46, "rev-vdW-DF2": 4.01}, "notes_on_the_results": {"caution": ["At the charge 0 the same atoms were 1.2 eV lower as another defect, in HSE06, which isn't counted."]}}, "energy_released_as_the_free_neutral_atom_joins_the_sheet_eV": {"HSE06": 3.11, "r²SCAN+rVV10": 3.25, "rev-vdW-DF2": 3.81}, "charge_with_the_Fermi_level_at_mid_gap": {"HSE06": "+1", "screened hybrid": "+1", "r²SCAN+rVV10": "+1 or 0"}, "charges_stable_within_the_gap": {"HSE06": [2, 1, 0], "screened hybrid": [2, 1, 0, -1]}, "charge_transition_levels": [{"transition": "(+2/+1)", "caution": "Some of these results are doubtful; see the notes after them.", "from_the_vacuum_eV": {"HSE06": -6.6, "screened hybrid": -6.94, "r²SCAN+rVV10": -6.87, "r²SCAN+rVV10 with spin–orbit coupling": -6.87}, "above_the_valence_band_eV": {"HSE06": 0.84, "screened hybrid": 1.09, "r²SCAN+rVV10": 0.24, "r²SCAN+rVV10 with spin–orbit coupling": 0.24}, "below_the_conduction_band_eV": {"HSE06": 1.68, "screened hybrid": 2.49, "r²SCAN+rVV10": 1.71, "r²SCAN+rVV10 with spin–orbit coupling": 1.72}, "notes_on_the_results": {"caution": ["At the charge +2 the same atoms were 0.2 eV lower as another defect, in HSE06, which isn't counted. At the charge +1 the same atoms were 0.8 eV lower as another defect, in r²SCAN+rVV10's rough search, which isn't counted."]}}, {"transition": "(+1/0)", "caution": "Some of these results are doubtful; see the notes after them.", "from_the_vacuum_eV": {"HSE06": -5.98, "screened hybrid": -6.0, "r²SCAN+rVV10": -6.04, "r²SCAN+rVV10 with spin–orbit coupling": -6.04}, "above_the_valence_band_eV": {"HSE06": 1.47, "screened hybrid": 2.02, "r²SCAN+rVV10": 1.07, "r²SCAN+rVV10 with spin–orbit coupling": 1.07}, "below_the_conduction_band_eV": {"HSE06": 1.06, "screened hybrid": 1.56, "r²SCAN+rVV10": 0.88, "r²SCAN+rVV10 with spin–orbit coupling": 0.88}, "notes_on_the_results": {"caution": ["At the charge +1 the same atoms were 0.8 eV lower as another defect, in r²SCAN+rVV10's rough search, which isn't counted. At the charge 0 the same atoms were 1.2 eV lower as another defect, in HSE06, which isn't counted."]}}, {"transition": "(0/-1)", "caution": "Some of these results are doubtful; see the notes after them.", "from_the_vacuum_eV": {"HSE06": -4.77, "screened hybrid": -4.88, "r²SCAN+rVV10": -4.93, "rev-vdW-DF2": -5.09, "r²SCAN+rVV10 with spin–orbit coupling": -4.93}, "above_the_valence_band_eV": {"HSE06": 2.68, "screened hybrid": 3.15, "r²SCAN+rVV10": 2.18, "rev-vdW-DF2": 1.85, "r²SCAN+rVV10 with spin–orbit coupling": 2.18}, "below_the_conduction_band_eV": {"HSE06": -0.15, "screened hybrid": 0.44, "r²SCAN+rVV10": -0.23, "rev-vdW-DF2": -0.37, "r²SCAN+rVV10 with spin–orbit coupling": -0.23}, "notes_on_the_results": {"caution": ["At the charge 0 the same atoms were 1.2 eV lower as another defect, in HSE06, which isn't counted. At the charge -1 the same atoms were 1.2 eV lower as another defect, in HSE06, which isn't counted."]}}, {"transition": "(-1/-2)", "caution": "Some of these results are doubtful; see the notes after them.", "from_the_vacuum_eV": {"HSE06": -4.27, "screened hybrid": -4.23, "r²SCAN+rVV10": -4.4, "rev-vdW-DF2": -4.71, "r²SCAN+rVV10 with spin–orbit coupling": -4.39}, "above_the_valence_band_eV": {"HSE06": 3.18, "screened hybrid": 3.79, "r²SCAN+rVV10": 2.71, "rev-vdW-DF2": 2.24, "r²SCAN+rVV10 with spin–orbit coupling": 2.72}, "below_the_conduction_band_eV": {"HSE06": -0.65, "screened hybrid": -0.21, "r²SCAN+rVV10": -0.76, "rev-vdW-DF2": -0.75, "r²SCAN+rVV10 with spin–orbit coupling": -0.76}, "notes_on_the_results": {"caution": ["The defect overlaps its images, so this value depends on the cell's size. In r²SCAN+rVV10 it moves by +0.23 eV from Γ to the zone's boundary. At the charge -1 the same atoms were 1.2 eV lower as another defect, in HSE06, which isn't counted. At the charge -2 the same atoms were 2.0 eV lower as another defect, in r²SCAN+rVV10's rough search, which isn't counted."]}}], "agreement_of_the_methods": "HSE06, r²SCAN+rVV10 and rev-vdW-DF2 agree on the sign of the formation energy from the elements, and span 0.56 eV, or 12% of the largest. HSE06, screened hybrid and r²SCAN+rVV10 agree on its charge at mid-gap, though a level lies close to there. From the vacuum, the 3 functionals' (+2/+1) levels span 0.34 eV, or 13% of HSE06's gap. From the vacuum, the 3 functionals' (+1/0) levels span 0.06 eV, or 2% of HSE06's gap. From the vacuum, the 4 functionals' (0/-1) levels span 0.32 eV, or 13% of HSE06's gap. From the vacuum, the 4 functionals' (-1/-2) levels span 0.48 eV, or 19% of HSE06's gap.", "states": [{"charge": 2, "method": "HSE06", "net_spin_μB": 0, "structure": "One C lies 0.55 Å beyond the sheet's outer plane of atoms, in line with a site of S on the sheet's far side along the normal, with 3 S at 1.71 Å. Of the host's atoms, these have drawn apart: S–Sn from 2.56 to 3.60 Å, S–Sn from 2.56 to 3.61 Å and S–Sn from 2.56 to 3.62 Å. The sheet bends by 0.2 Å across the cell.", "Bader_charges_e": ["C -0.55"], "one_electron_levels_in_the_gap_eV": {"HSE06": ["1.68: filled, 56% on S, 23% on Sn, 21% on C"], "r²SCAN+rVV10 with spin–orbit coupling": ["1.47 (×2): filled", "1.82 (×2): empty"]}, "charge_correction_eV": 2.39, "nearest_atoms": ["C 0.00 0.00 2.23", "S 1.48 0.85 2.07", "S 0.00 -1.70 2.07", "S -1.47 0.86 2.05", "Sn -1.91 -1.11 0.27", "Sn 0.01 2.22 0.27", "Sn 1.94 -1.12 0.28", "S 0.01 0.00 -0.97"], "next_states_found": [{"higher_by_eV": {"HSE06": 0.1}, "net_spin_μB": 2, "structure": "One C lies 0.50 Å beyond the sheet's outer plane of atoms, in line with a site of S on the sheet's far side along the normal, with 3 S at 1.73 (×2) and 1.75 Å. Of the host's atoms, these have drawn apart: S–Sn from 2.56 to 3.14 Å and S–Sn from 2.56 to 3.50 Å (×2)."}]}, {"charge": 1, "method": "HSE06", "net_spin_μB": 1, "structure": "One S lies 0.84 Å outwards and 0.71 Å sideways from a site of S, with 1 C at 1.55 Å and 1 Sn at 2.83 Å. From it, that site's other neighbours are 2 Sn at 3.53 and 3.60 Å. One C lies 0.36 Å outwards and 0.79 Å sideways from a site of S, with 1 S at 1.55 Å and 1 Sn at 2.21 Å. The sheet bends by 0.2 Å across the cell.", "largest_moments_μB": ["C 0.48", "S 0.13", "Sn 0.07", "Sn 0.06", "S 0.06"], "Bader_charges_e": ["S +0.60", "C -0.99"], "one_electron_levels_in_the_gap_eV": {"HSE06": ["0.85: up, filled, 56% on S, 31% on C, 13% on Sn", "2.29: down, empty, 56% on S, 29% on Sn, 14% on C"], "r²SCAN+rVV10 with spin–orbit coupling": ["0.78: filled", "1.69: empty", "1.79: empty", "1.87: empty"]}, "charge_correction_eV": 0.63, "nearest_atoms": ["S 0.41 -0.62 2.38", "C -0.41 0.62 1.92", "Sn -1.83 1.18 0.32", "Sn 0.10 -2.31 0.14", "Sn 2.12 1.21 -0.21", "S -1.80 3.39 1.57", "S 2.02 -3.28 1.49", "S -1.66 -0.99 -1.07", "S -3.65 0.03 1.69", "S 0.04 2.07 -1.27", "S 1.83 -1.04 -1.31", "S 1.96 3.13 1.43", "S -1.72 -3.27 1.63", "S 3.72 0.06 1.39"], "next_states_found": [{"higher_by_eV": {"HSE06": 0.39}, "net_spin_μB": 1, "structure": "One C lies 0.55 Å beyond the sheet's outer plane of atoms, in line with a site of S on the sheet's far side along the normal, with 3 S at 1.69 (×2) and 1.76 Å. Of the host's atoms, these have drawn apart: S–Sn from 2.56 to 3.04 Å and S–Sn from 2.56 to 3.75 Å (×2). The sheet bends by 0.2 Å across the cell."}]}, {"charge": 0, "method": "HSE06", "net_spin_μB": 0, "structure": "One C lies 0.41 Å beyond the sheet's outer plane of atoms, with 1 S at 1.58 Å and 1 Sn at 2.20 Å. Of the host's atoms, these have drawn apart: S–Sn from 2.56 to 3.34 Å and S–Sn from 2.56 to 3.43 Å. The sheet bends by 0.2 Å across the cell.", "Bader_charges_e": ["C -0.94"], "one_electron_levels_in_the_gap_eV": {"HSE06": ["1.24: filled, 51% on S, 30% on C, 18% on Sn"], "r²SCAN+rVV10 with spin–orbit coupling": ["1.12 (×2): filled"]}, "nearest_atoms": ["C 0.00 0.00 2.00", "S 0.77 -1.37 2.21", "Sn -1.47 0.33 0.41", "S -1.48 2.63 1.60", "S 2.30 2.32 1.43", "Sn 2.45 0.38 -0.22", "S -3.37 -0.80 1.75", "Sn 0.40 -3.05 0.26", "S 0.38 1.29 -1.27", "S -1.39 -1.82 -1.05", "Sn 0.40 3.45 0.09"]}, {"charge": -1, "method": "HSE06", "net_spin_μB": 1, "structure": "One C lies 0.62 Å beyond the sheet's outer plane of atoms, with 1 S at 1.62 Å and 1 Sn at 2.15 Å. Of the host's atoms, these have drawn apart: S–Sn from 2.56 to 3.21 Å. The sheet bends by 0.3 Å across the cell.", "largest_moments_μB": ["C 0.39", "Sn 0.11", "S 0.07", "S 0.06"], "Bader_charges_e": ["C -0.66"], "one_electron_levels_in_the_gap_eV": {"HSE06": ["1.31: up, filled, 51% on S, 31% on C, 18% on Sn", "1.70: up, filled, 50% on S, 27% on C, 23% on Sn", "1.53: down, filled, 49% on S, 32% on C, 19% on Sn"], "r²SCAN+rVV10 with spin–orbit coupling": ["0.09: filled", "1.17: filled", "1.35: filled", "1.47: filled"]}, "charge_correction_eV": 0.61, "nearest_atoms": ["C 0.00 0.00 2.28", "S 1.28 -0.95 1.98", "Sn -1.20 0.51 0.57", "S -1.17 2.84 1.74", "S -3.17 -0.67 1.77", "Sn 2.70 0.42 0.08", "Sn 0.82 -2.77 0.13", "S 0.70 1.44 -1.08", "S 2.65 2.55 1.62", "S -1.08 -1.58 -1.07"]}, {"charge": -2, "method": "HSE06", "net_spin_μB": 0, "structure": "One C lies 0.61 Å beyond the sheet's outer plane of atoms, with 1 S at 1.59 Å and 1 Sn at 2.16 Å. Of the host's atoms, these have drawn apart: S–Sn from 2.56 to 3.18 Å. The sheet bends by 0.3 Å across the cell.", "Bader_charges_e": ["C -0.80"], "one_electron_levels_in_the_gap_eV": {"HSE06": ["0.14 (×2): filled, 92% on S, 8% on Sn", "0.16: filled, 92% on S, 7% on Sn", "1.46: filled, 51% on S, 30% on C, 19% on Sn", "1.95: filled, 55% on S, 29% on Sn, 15% on C"], "r²SCAN+rVV10 with spin–orbit coupling": ["0.11 (×2): filled", "1.30 (×2): filled", "1.66 (×2): filled"]}, "charge_correction_eV": 2.4, "nearest_atoms": ["C 0.00 0.00 2.30", "S 1.36 -0.79 2.03", "Sn -1.07 0.62 0.54", "S -3.07 -0.55 1.75", "S -1.06 2.93 1.75", "Sn 2.77 0.48 0.09", "Sn 0.97 -2.64 0.08", "S 0.75 1.59 -1.09", "S -1.00 -1.44 -1.10", "S -1.00 -3.73 1.65", "S 2.73 2.74 1.66"]}], "lowest_neutral_shapes_of_the_search": [{"method": "r²SCAN+rVV10, roughly, in the small cell", "above_the_lowest_eV": 0.0, "net_spin_μB": 0, "structure": "One C lies 0.47 Å beyond the sheet's outer plane of atoms, with 1 S at 1.59 Å and 1 Sn at 2.20 Å. Of the host's atoms, these have drawn apart: S–Sn from 2.57 to 3.34 Å and S–Sn from 2.57 to 3.46 Å."}, {"method": "r²SCAN+rVV10, roughly, in the small cell", "above_the_lowest_eV": 0.8, "net_spin_μB": 0, "structure": "One C lies 1.24 Å beyond the sheet's outer plane of atoms, bridging two atoms, with 2 S at 1.60 Å. Of the host's atoms, these have drawn apart: S–Sn from 2.57 to 3.28 Å (×2), S–Sn from 2.57 to 3.93 Å and S–Sn from 2.57 to 3.96 Å. The sheet bends by 0.2 Å across the cell."}, {"method": "r²SCAN+rVV10, roughly, in the small cell", "above_the_lowest_eV": 0.8, "net_spin_μB": 2, "structure": "One C lies 0.45 Å beyond the sheet's outer plane of atoms, in line with a site of S on the sheet's far side along the normal, with 3 S at 1.74 and 1.79 (×2) Å. Of the host's atoms, these have drawn apart: S–Sn from 2.57 to 3.30 Å."}, {"method": "r²SCAN+rVV10, roughly, in the small cell", "above_the_lowest_eV": 0.82, "net_spin_μB": 0, "structure": "One C lies 0.53 Å beyond the sheet's outer plane of atoms, in line with a site of S on the sheet's far side along the normal, with 3 S at 1.73 Å. Of the host's atoms, these have drawn apart: S–Sn from 2.57 to 3.38 Å (×2)."}], "the_same_neutral_atoms_as_another_defect": {"lower_by_eV": {"HSE06": 1.19, "r²SCAN+rVV10": 1.16}, "method": "HSE06", "net_spin_μB": 0, "structure": "One S lies 1.24 Å outwards and 0.35 Å sideways from a site of S, with 1 C at 1.58 Å. From it, that site's other neighbours are 3 Sn at 3.45 (×2) and 3.65 Å. One C lies 0.18 Å inwards and 0.38 Å sideways from a site of S, with 1 S at 1.58 Å and 2 Sn at 2.25 Å."}, "run_times": ["r²SCAN+rVV10 single point in our DFT code (36 atoms): 12 s on 4 vCPUs (AMD EPYC).", "r²SCAN+rVV10 rough relaxations of the search, up to eight in turn, in our DFT code, 26 runs (37 atoms): 33 to 1,102 s each on 4 vCPUs (AMD EPYC, Intel Xeon).", "relaxations with a learned potential, and not DFT (37 atoms): 15 s on one shared H100.", "relaxations with the learned potential PET-MAD, and not DFT (37 atoms): 157 s on 16 vCPUs (AMD EPYC).", "r²SCAN+rVV10 single point in our DFT code, 7 runs (108 to 109 atoms): 27 to 76 s each on 16 vCPUs (AMD EPYC, Intel Xeon).", "r²SCAN+rVV10 relaxation in our DFT code, 10 runs (109 atoms): 62 to 227 s each on 16 vCPUs (AMD EPYC, Intel Xeon).", "HSE06 single point in our DFT code (108 atoms): 14 s on one H100.", "HSE06 relaxation in our DFT code, 12 runs (109 atoms): 11 to 33 s each on one H200.", "HSE06 relaxation in our DFT code, 3 runs (109 atoms): 292 to 806 s each on 16 vCPUs (AMD EPYC, AMD EPYC 9755, Intel Xeon).", "r²SCAN+rVV10 search for a lower electronic state in our DFT code, 7 runs (109 atoms): 134 to 335 s each on 16 vCPUs (AMD EPYC, Intel Xeon).", "HSE06 search for a lower electronic state in our DFT code, 5 runs (109 atoms): 25 to 34 s each on one H200.", "HSE06 search for a lower electronic state in our DFT code, 2 runs (109 atoms): 905 to 4,241 s each on 16 vCPUs (Intel Xeon).", "screened hybrid single point in our DFT code (108 atoms): 26 s on one H200.", "screened hybrid single point with a search for a lower electronic state in our DFT code, 4 runs (109 atoms): 33 to 79 s each on one H200.", "rev-vdW-DF2 single point in our DFT code (108 atoms): 23 s on 16 vCPUs (AMD EPYC).", "rev-vdW-DF2 relaxation with a search for a lower electronic state in our DFT code, 5 runs (109 atoms): 83 to 281 s each on 16 vCPUs (AMD EPYC, Intel Xeon).", "r²SCAN+rVV10 spin–orbit single point in our DFT code (108 atoms): 13 s on one H200.", "r²SCAN+rVV10 spin–orbit single point with a search for a lower electronic state in our DFT code, 4 runs (109 atoms): 10 to 22 s each on one H200.", "screened hybrid single point with a search for a lower electronic state in our DFT code (109 atoms): 1,867 s on 32 vCPUs (Intel Xeon).", "r²SCAN+rVV10 spin–orbit single point with a search for a lower electronic state in our DFT code (109 atoms): 66 s on 32 vCPUs (AMD EPYC)."]}